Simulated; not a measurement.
{"material": "HfO2 with Sc on 12.5% of the cation sites and Nb on 12.5% of the cation sites, stress-free", "wanted": "its permittivity, stiffness and piezoelectric constants", "series": ["Fluorite oxides with 4 Sc on cation sites and 4 Nb on cation sites, in a cell of 32 formula units, stress-free: the host changes", "HfO2 with 4 X on cation sites and 4 Nb on cation sites, in a cell of 32 formula units, stress-free: the element X changes", "HfO2 with n Sc on cation sites and n Nb on cation sites, in a cell of 32 formula units, stress-free: the number n changes"], "method": "Plane-wave PAW DFT in our DFT code, at 0 K, in a neutral periodic cell of 32 formula units, Hf24Sc4Nb4O64, with a smooth cutoff centred at 570 eV (510 in HSE06). Structures were searched with the learned potential PET-MAD, and relaxed on the forces of r²SCAN+rVV10. The cations are in one fixed quasi-random arrangement. The search for the tetragonal phase leans against forms in which Hf and Zr lose their eighth bond, so such a form can lie lower. The cell's edges are relaxed and its angles held, but for the monoclinic one. Values in r²SCAN, PBEsol, LDA and HSE06 are each relaxed again in that functional, on its own lattice. Gaps are between the last filled and the first empty level on four k-points that include Γ, after a search for lower electronic states. Optical permittivities and Born charges are by perturbation theory, on k-points that our DFT code refines. The ions' harmonic response, the stiffness and the Berry phases are by finite differences on the k-point (¼, ¼, ¼), and in HSE06 on those four points.", "definitions": "Permittivities are relative and at fixed strain, stiffnesses are at fixed field, and piezoelectric constants are the proper ones. All are those of one domain, with no part from moving walls, hopping defects or a change of phase. Axes 1, 2 and 3 are x, y and z, which lie along or near each cell's a, b and c. In the polar phase a is the long axis, and c points along the polarisation as counted from the fluorite structure. The tetragonal phase has a cell like the fluorite's, and its fourfold axis is that of its largest shift, which is usually a. d33f is along c, with the plane across it clamped. A mean is a third of the trace. The effective polar frequency is that at which one vibration with all the Born charges' strength would give the ions' part of the permittivity. The shifts are means along axis 3, for a field or a strain along it, and linearity is tested only there. Coordinations are Hoppe's effective ones.", "known_errors": ["Mean errors of r²SCAN+rVV10 against measurements at room temperature, with marks that were set beforehand: monoclinic and polar fluorites' static permittivity, 17% on 4 values (mark 25%); bulk yttria-stabilised zirconia's static permittivity, 21% on 4 values (mark 20%) and 44% on 1 change with doping, which misses; doped tetragonal and cubic films' static permittivity, 41% on 6 values (mark 25%), which misses; yttria-stabilised zirconia's optical permittivity, 9% on 1 value (mark 10%).", "For HfO2 and its alloys alone, the sizes were off by these amounts: static permittivity −31 to +145% (8 values).", "For ZrO2 and its alloys alone, the sizes were off by these amounts: static permittivity −11 to +27% (6 values); optical permittivity +9% (1 value).", "Laboratories differ by up to about half on these permittivities. Stiffnesses, piezoelectric constants, strained films and uncompensated vacancies weren't checked against measurements.", "Against denser k-meshes, in one or two doped cells, the semilocal permittivities, stiffnesses and e33 moved by 0.2% at most, and the shears' e by under 2%, but the one k-point splits tetragonal HfO2's two equal principal values by up to 6%.", "In 16 polar cells VASP, along our DFT code's patterns of shifts, differed on average by 2.9% in the ions' part of ε33, 3.7% in e33 and 0.6% in C33.", "In 3 doped hafnias, the standard deviation between two or three quasi-random arrangements was 0 to 2% in the monoclinic phase's mean static permittivity, 1 to 5% in the polar one's, 18 to 39% in the tetragonal one's and 7 to 43% in e33.", "In 5 doped zirconias, the standard deviation between two or three quasi-random arrangements was 0 to 1% in the monoclinic phase's mean static permittivity, 1 to 10% in the polar one's, 2 to 7% in the tetragonal one's and 3 to 32% in e33."], "doubts": ["Some of these results are doubtful; see the notes after them."], "phases": {"polar orthorhombic (Pca2₁)": {"mean_static_permittivity": {"r²SCAN+rVV10": 23.1, "r²SCAN": 24.1, "PBEsol": 24.7, "LDA": 23.0, "HSE06": 23.3}, "static_permittivity_11_22_33": {"r²SCAN+rVV10": [20.7, 25.0, 23.8], "r²SCAN": [21.2, 26.1, 24.9], "PBEsol": [22.1, 27.1, 24.8], "LDA": [20.9, 25.4, 22.9], "HSE06": [20.3, 25.1, 24.4]}, "mean_optical_permittivity": {"r²SCAN+rVV10": 4.97, "r²SCAN": 4.94, "PBEsol": 5.41, "LDA": 5.43, "HSE06": 4.59}, "e33_C_per_m2": {"r²SCAN+rVV10": -1.42, "r²SCAN": -1.36, "PBEsol": -1.36, "LDA": -1.46, "HSE06": -1.43}, "e31_C_per_m2": {"r²SCAN+rVV10": -2.02, "r²SCAN": -2.45, "PBEsol": -1.97, "LDA": -1.54, "HSE06": -2.64}, "e32_C_per_m2": {"r²SCAN+rVV10": -1.68, "r²SCAN": -1.75, "PBEsol": -1.62, "LDA": -1.5, "HSE06": -1.75}, "e15_C_per_m2": {"r²SCAN+rVV10": -0.34, "r²SCAN": -0.43, "PBEsol": -0.34, "LDA": -0.25, "HSE06": -0.49}, "e24_C_per_m2": {"r²SCAN+rVV10": 0.69, "r²SCAN": 0.68, "PBEsol": 0.73, "LDA": 0.74, "HSE06": 0.58}, "d33_pm_per_V": {"r²SCAN+rVV10": -1.8, "r²SCAN": -1.4, "PBEsol": -1.8, "LDA": -2.3, "HSE06": -1.6}, "d31_pm_per_V": {"r²SCAN+rVV10": -4.1, "r²SCAN": -6.1, "PBEsol": -4.2, "LDA": -2.3, "HSE06": -7.2}, "d32_pm_per_V": {"r²SCAN+rVV10": -2.2, "r²SCAN": -2.1, "PBEsol": -2.2, "LDA": -2.0, "HSE06": -1.8}, "d15_pm_per_V": {"r²SCAN+rVV10": -3.7, "r²SCAN": -5.0, "PBEsol": -4.0, "LDA": -2.6, "HSE06": -5.8}, "d24_pm_per_V": {"r²SCAN+rVV10": 7.4, "r²SCAN": 7.4, "PBEsol": 8.5, "LDA": 8.1, "HSE06": 6.2}, "d33f_pm_per_V": {"r²SCAN+rVV10": -3.62, "r²SCAN": -3.46, "PBEsol": -3.63, "LDA": -3.76, "HSE06": -3.63}, "C11_C22_C33_GPa": {"r²SCAN+rVV10": [377, 400, 392], "r²SCAN": [340, 395, 393], "PBEsol": [360, 382, 375], "LDA": [409, 404, 390], "HSE06": [321, 401, 397]}, "C23_C13_C12_GPa": {"r²SCAN+rVV10": [127, 105, 141], "r²SCAN": [124, 92, 124], "PBEsol": [124, 104, 137], "LDA": [135, 124, 161], "HSE06": [123, 82, 117]}, "C44_C55_C66_GPa": {"r²SCAN+rVV10": [93, 92, 134], "r²SCAN": [91, 84, 127], "PBEsol": [86, 86, 126], "LDA": [91, 96, 138], "HSE06": [93, 81, 125]}, "Hill_bulk_and_shear_moduli_GPa": {"r²SCAN+rVV10": [212, 115], "r²SCAN": [200, 111], "PBEsol": [205, 108], "LDA": [226, 115], "HSE06": [194, 110]}, "gap_eV": {"r²SCAN+rVV10": 3.43, "r²SCAN": 3.45, "PBEsol": 3.03, "LDA": 3.03, "HSE06": 4.66}, "lattice_constants_A": {"r²SCAN+rVV10": [5.217, 4.993, 5.027], "r²SCAN": [5.236, 5.005, 5.043], "PBEsol": [5.213, 4.991, 5.024], "LDA": [5.164, 4.951, 4.979], "HSE06": [5.234, 5.006, 5.043]}, "what_explains_them_in_r²SCAN+rVV10": {"volume_per_cation_site_A3": 32.74, "density_g_per_cm3": 9.287, "by_element": {"Sc": {"coordination": 6.6, "bond_A": 2.151, "bader_charge_e": 2.13, "mean_born_charge_e": 4.03, "shift_against_O_pm_per_MV_per_cm": 0.84, "shift_against_O_pm_per_percent_of_strain": -1.22}, "Hf": {"coordination": 6.8, "bond_A": 2.127, "bader_charge_e": 2.73, "mean_born_charge_e": 5.26, "shift_against_O_pm_per_MV_per_cm": 0.73, "shift_against_O_pm_per_percent_of_strain": -1.03}, "Nb": {"coordination": 6.5, "bond_A": 2.041, "bader_charge_e": 2.88, "mean_born_charge_e": 6.2, "shift_against_O_pm_per_MV_per_cm": 0.74, "shift_against_O_pm_per_percent_of_strain": -0.9}, "O": {"coordination": 3.4, "bond_A": 2.115, "bader_charge_e": -1.34, "mean_born_charge_e": -2.61}}, "largest_shear_stress_that_the_held_shape_leaves_GPa": 0.4, "anions'_mean_polar_shift_A": 0.286, "effective_polar_frequency_per_cm": 308, "ions'_part_of_the_permittivity_33": {"linear": 18.9, "between fields of ±1 MV/cm": 18.9}, "with_the_ions_clamped": {"e33_C_per_m2": 0.64, "C33_GPa": 448}, "ions'_part_of_e33_C_per_m2": {"linear": -2.06, "between strains of ±0.5%": -2.06}}}, "tetragonal (P4₂/nmc)": {"mean_static_permittivity": {"r²SCAN+rVV10": 42.8, "r²SCAN": 50.8, "PBEsol": 44.8, "LDA": 45.9, "HSE06": 48.8}, "static_permittivity's_principal_values": {"r²SCAN+rVV10": [18.8, 47.8, 61.9], "r²SCAN": [18.6, 46.8, 87.1], "PBEsol": [19.9, 45.1, 69.4], "LDA": [20.2, 48.5, 69.0], "HSE06": [17.9, 59.0, 69.6]}, "mean_optical_permittivity": {"r²SCAN+rVV10": 4.91, "r²SCAN": 4.88, "PBEsol": 5.34, "LDA": 5.4, "HSE06": 4.53}, "Hill_bulk_and_shear_moduli_GPa": {"r²SCAN+rVV10": [186, 39]}, "gap_eV": {"r²SCAN+rVV10": 3.69, "r²SCAN": 3.7, "PBEsol": 3.25, "LDA": 3.25, "HSE06": 4.91}, "lattice_constants_A": {"r²SCAN+rVV10": [5.182, 5.046, 5.039], "r²SCAN": [5.211, 5.056, 5.052], "PBEsol": [5.175, 5.043, 5.039], "LDA": [5.106, 5.002, 4.994], "HSE06": [5.224, 5.06, 5.049]}, "share_of_Hf_and_Zr_with_eight_bonds_of_those_that_vacancies_allow": {"r²SCAN+rVV10": 0.79, "r²SCAN": 0.62, "PBEsol": 0.67, "LDA": 0.79, "HSE06": 0.54}, "what_explains_them_in_r²SCAN+rVV10": {"volume_per_cation_site_A3": 32.93, "density_g_per_cm3": 9.232, "by_element": {"Sc": {"coordination": 6.3, "bond_A": 2.152, "bader_charge_e": 2.14, "mean_born_charge_e": 4.03, "shift_against_O_pm_per_MV_per_cm": 2.73}, "Hf": {"coordination": 6.6, "bond_A": 2.131, "bader_charge_e": 2.74, "mean_born_charge_e": 5.3, "shift_against_O_pm_per_MV_per_cm": 2.18}, "Nb": {"coordination": 5.0, "bond_A": 1.962, "bader_charge_e": 2.86, "mean_born_charge_e": 6.04, "shift_against_O_pm_per_MV_per_cm": 2.34}, "O": {"coordination": 3.2, "bond_A": 2.108, "bader_charge_e": -1.34, "mean_born_charge_e": -2.62}}, "largest_shear_stress_that_the_held_shape_leaves_GPa": 0.2, "anions'_mean_tetragonal_shift_along_a_b_c_A": [0.29, 0.07, 0.03], "effective_polar_frequency_per_cm": 212, "ions'_part_of_the_permittivity_33": {"linear": 52.6, "between fields of ±1 MV/cm": 54.4}}}, "monoclinic (P2₁/c)": {"mean_static_permittivity": {"r²SCAN+rVV10": 19.0, "r²SCAN": 19.4, "PBEsol": 20.1, "LDA": 19.1, "HSE06": 18.7}, "static_permittivity's_principal_values": {"r²SCAN+rVV10": [15.3, 20.0, 21.8], "r²SCAN": [15.7, 20.2, 22.3], "PBEsol": [16.2, 20.8, 23.1], "LDA": [15.4, 19.9, 22.0], "HSE06": [15.4, 19.4, 21.4]}, "mean_optical_permittivity": {"r²SCAN+rVV10": 4.81, "r²SCAN": 4.77, "PBEsol": 5.22, "LDA": 5.25, "HSE06": 4.43}, "Hill_bulk_and_shear_moduli_GPa": {"r²SCAN+rVV10": [182, 99]}, "gap_eV": {"r²SCAN+rVV10": 3.25, "r²SCAN": 3.24, "PBEsol": 2.82, "LDA": 2.83, "HSE06": 4.41}, "lattice_constants_A": {"r²SCAN+rVV10": [5.24, 5.067, 5.164], "r²SCAN": [5.276, 5.09, 5.161], "PBEsol": [5.249, 5.073, 5.154], "LDA": [5.191, 5.024, 5.121], "HSE06": [5.283, 5.1, 5.149]}, "what_explains_them_in_r²SCAN+rVV10": {"angles_deg": [90.0, 90.0, 99.3], "volume_per_cation_site_A3": 33.83, "density_g_per_cm3": 8.988, "by_element": {"Sc": {"coordination": 6.4, "bond_A": 2.137, "bader_charge_e": 2.12, "mean_born_charge_e": 3.96, "shift_against_O_pm_per_MV_per_cm": 0.6}, "Hf": {"coordination": 6.7, "bond_A": 2.122, "bader_charge_e": 2.72, "mean_born_charge_e": 5.2, "shift_against_O_pm_per_MV_per_cm": 0.52}, "Nb": {"coordination": 6.5, "bond_A": 2.039, "bader_charge_e": 2.88, "mean_born_charge_e": 6.18, "shift_against_O_pm_per_MV_per_cm": 0.56}, "O": {"coordination": 3.4, "bond_A": 2.113, "bader_charge_e": -1.33, "mean_born_charge_e": -2.59}}, "largest_shear_stress_that_the_held_shape_leaves_GPa": 0.6, "effective_polar_frequency_per_cm": 343, "ions'_part_of_the_permittivity_33": {"linear": 15.0, "between fields of ±1 MV/cm": 15.1}}}}, "changes": {"from": "HfO2, stress-free", "the polar phase's mean static permittivity": {"r²SCAN+rVV10": 2.2, "r²SCAN": 2.5, "PBEsol": 2.4, "LDA": 1.9, "HSE06": 2.5, "methods_agree_on_the_sign": "yes"}, "the polar phase's e33, in C/m²": {"r²SCAN+rVV10": -0.02, "r²SCAN": -0.09, "PBEsol": -0.02, "LDA": 0.01, "HSE06": -0.13, "methods_agree_on_the_sign": "too close to tell"}, "the polar phase's d33 with its plane clamped, in pm/V": {"r²SCAN+rVV10": -0.2, "r²SCAN": -0.36, "PBEsol": -0.21, "LDA": -0.12, "HSE06": -0.52, "methods_agree_on_the_sign": "yes"}, "the tetragonal phase's mean static permittivity": {"r²SCAN+rVV10": -36.8, "r²SCAN": -71.3, "PBEsol": -40.6, "LDA": -10.3, "HSE06": -32.5, "methods_agree_on_the_sign": "yes"}, "the monoclinic phase's mean static permittivity": {"r²SCAN+rVV10": 1.7, "r²SCAN": 1.8, "PBEsol": 1.9, "LDA": 1.6, "HSE06": 1.7, "methods_agree_on_the_sign": "yes"}}, "r²SCAN+rVV10_structure_of_the_polar_phase": {"cell_A": [[10.434, 0.0, 0.0], [0.0, 9.986, 0.0], [0.0, 0.0, 10.054]], "fractional_positions": {"Sc": "0.9847 0.9939 0.9971; 0.5140 0.7577 0.7443; 0.4810 0.4967 0.4994; 0.2313 0.2522 0.9975", "Hf": "0.9824 0.9913 0.4997; 0.0139 0.7605 0.7494; 0.0126 0.7610 0.2469; 0.9865 0.4912 0.9988; 0.9845 0.4923 0.5005; 0.0182 0.2566 0.7507; 0.0201 0.2564 0.2469; 0.7652 0.9891 0.7533; 0.7675 0.9910 0.2484; 0.7346 0.7618 0.0014; 0.7290 0.7588 0.5018; 0.7677 0.4919 0.2476; 0.7342 0.2556 0.0015; 0.7351 0.2593 0.4996; 0.4833 0.9890 0.9978; 0.4845 0.9898 0.5050; 0.5163 0.7591 0.2509; 0.4837 0.4914 0.0005; 0.5157 0.2596 0.7488; 0.2658 0.9893 0.7523; 0.2642 0.9926 0.2452; 0.2345 0.7604 0.0011; 0.2350 0.7604 0.5026; 0.2347 0.2594 0.5031", "Nb": "0.7656 0.4911 0.7510; 0.5169 0.2604 0.2522; 0.2703 0.4902 0.7535; 0.2670 0.4901 0.2512", "O": "0.8671 0.8487 0.8728; 0.8810 0.8544 0.6250; 0.8661 0.8549 0.3755; 0.8788 0.8522 0.1262; 0.9334 0.5839 0.8114; 0.8138 0.5873 0.5754; 0.9346 0.5901 0.3197; 0.8165 0.5880 0.0670; 0.8614 0.3595 0.8717; 0.8848 0.3560 0.6255; 0.8662 0.3570 0.3745; 0.8860 0.3549 0.1228; 0.9308 0.0904 0.8153; 0.8139 0.0890 0.5669; 0.9330 0.0904 0.3199; 0.8133 0.0883 0.0693; 0.6201 0.8904 0.8755; 0.6311 0.8990 0.6246; 0.6164 0.8983 0.3745; 0.6303 0.8958 0.1259; 0.6882 0.6474 0.8153; 0.5640 0.6644 0.5614; 0.6832 0.6596 0.3177; 0.5660 0.6599 0.0678; 0.6176 0.3973 0.8740; 0.6418 0.3967 0.6291; 0.6096 0.3896 0.3722; 0.6341 0.3934 0.1258; 0.6807 0.1593 0.8230; 0.5652 0.1646 0.5678; 0.6824 0.1656 0.3125; 0.5622 0.1643 0.0762; 0.3657 0.8551 0.8768; 0.3790 0.8546 0.6245; 0.3670 0.8597 0.3736; 0.3836 0.8509 0.1247; 0.4281 0.5860 0.8189; 0.3109 0.5887 0.5791; 0.4269 0.5884 0.3123; 0.3130 0.5846 0.0738; 0.3646 0.3582 0.8735; 0.3810 0.3558 0.6266; 0.3625 0.3563 0.3693; 0.3912 0.3561 0.1312; 0.4347 0.0898 0.8181; 0.3168 0.0892 0.5677; 0.4385 0.1015 0.3176; 0.3179 0.0850 0.0688; 0.1188 0.8883 0.8740; 0.1310 0.8965 0.6247; 0.1159 0.8898 0.3748; 0.1355 0.8908 0.1272; 0.1848 0.6497 0.8147; 0.0639 0.6643 0.5640; 0.1873 0.6508 0.3141; 0.0637 0.6623 0.0635; 0.1190 0.3975 0.8734; 0.1367 0.4001 0.6284; 0.1209 0.3980 0.3756; 0.1387 0.4023 0.1300; 0.1826 0.1592 0.8137; 0.0645 0.1653 0.5659; 0.1851 0.1590 0.3224; 0.0666 0.1624 0.0723"}}, "notes_on_the_results": {"doubts": ["In every method the tetragonal cell has distorted with the cell's own period, and only 54 to 79% of the Hf and Zr that could have eight bonds keep them. That can halve its permittivity."]}, "run_times": ["one phase's search with PET-MAD, and its r²SCAN+rVV10 relaxations in our DFT code, 6 runs (96 atoms): 126 to 453 s each on 8 vCPUs (AMD EPYC).", "r²SCAN+rVV10 relaxations and responses to fields and strains, for 3 phases, in our DFT code (96 atoms): 4,301 s on 16 vCPUs (AMD EPYC).", "the phases relaxed again in r²SCAN, in our DFT code, with steps from PET-MAD (96 atoms): 138 s on 8 vCPUs (AMD EPYC).", "r²SCAN relaxations and responses to fields and strains, for 3 phases, in our DFT code (96 atoms): 1,964 s on 16 vCPUs (AMD EPYC).", "the phases relaxed again in PBEsol, in our DFT code, with steps from PET-MAD (96 atoms): 134 s on 8 vCPUs (AMD EPYC).", "PBEsol relaxations and responses to fields and strains, for 3 phases, in our DFT code (96 atoms): 1,233 s on 16 vCPUs (AMD EPYC).", "the phases relaxed again in LDA, in our DFT code, with steps from PET-MAD (96 atoms): 133 s on 8 vCPUs (AMD EPYC).", "LDA relaxations and responses to fields and strains, for 3 phases, in our DFT code (96 atoms): 1,139 s on 16 vCPUs (AMD EPYC).", "HSE06 relaxations and responses to fields and strains, for 3 phases, in our DFT code (96 atoms): 501 s on one H200."]}